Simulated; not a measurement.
{"property": "XPS core-level shifts at a defect", "host": "hexagonal La₂O₃", "formula": "La2O3", "space_group": "P-3m1", "defect": "F on a site of O next to a vacancy of La", "symbol": "F_O–v_La(-2)", "charge": -2, "series": ["Core-level shifts of F in hexagonal La₂O₃", "Core-level shifts of the host's atoms around a guest on a site of O next to a vacancy of La in hexagonal La₂O₃"], "method": "Every value is calculated by DFT, and not measured, in the plane-wave PAW program VASP 6.6.1. The cell has 120 sites, on a lattice from r²SCAN in our DFT code, with one mean-value k-point, a cutoff of 410 eV and the PAW files F, La and O. The start is the lowest state of this charge in an earlier search of many sites, shapes and spins, in r²SCAN and HSE06. Its relaxation is in the meta-GGA r²SCAN, as a closed shell. That state's bonds, charges and core levels are used to choose at most three atoms, within 5.5 Å of the defect. On that structure, r²SCAN, the screened hybrid HSE06 and the GGA PBEsol give each one's binding energy as the difference of two total energies (ΔSCF), without and with a whole core hole. Its electron leaves the cell, the valence electrons relax, and the atoms and the other core electrons are held. The hole has no spin, and there is no spin–orbit coupling. Such an energy holds a constant of the PAW file, so only its shift is given, from a reference in the same supercell. Our own code aligns each cell with the perfect one by its far atoms' core levels, and takes out the potential of a charged defect's images, as Kumagai and Oba's point charges (Phys. Rev. B 89, 195205) in the crystal's calculated static permittivity. Bader charges are from critic2, with the smooth valence density summed in the whole density's basins, so they can differ from all-electron ones. The warm-ups start from neutral atoms' density, which in a charged cell draws a harmless warning from VASP's mixer (BRMIX).", "definitions": "A positive shift is to a higher binding energy. It's that between two peaks of one sample, with one Fermi level, in the limit of few defects. A defect that moves the Fermi level also moves all the peaks together, which isn't counted. A charged defect's own potential is counted, with no screening by free carriers or by a nearby defect of the other sign. The initial-state part is from the Kohn–Sham core level in the ground state, and the screening part is the rest, which is negative where the electrons screen the hole better than at the reference. The final state is the one that an SCF with a closed shell reached, and there are no satellites, widths or intensities. Few atoms lie beside a dilute defect, so a shift doesn't show that its peak could be seen. A small v is a vacancy.", "lab_check": "This method missed its lab check, whose mark was a mean miss of 25%. On 36 shifts of a host's atom with one or two known bonds changed, r²SCAN's mean miss was 0.63 eV, or 56% of the measured shifts' mean size (59% in HSE06 and 52% in PBEsol). Of the 34 that were measured at 0.3 eV or more, it gave 33 the right sign and 1 almost no shift, but it gave the smaller shift of Si–H in silicon the wrong sign. All are lines of O, C, Si, Ge or As, so no metal's line was checked, and none was measured at a lone defect in a bulk crystal. They are of the same bond at a surface, at an interface or in a film, where its strain, screening and charge differ. Our shift was too large in 13 of the 14 where our defect was charged (mostly O–H), and too small in 15 of the 22 where it was neutral. On 6 shifts between two forms of a guest, mostly in heavily doped or implanted samples, r²SCAN's mean miss was 2.55 eV (89%), with every sign right. Most of that miss is from two shifts in SiO₂ between forms of opposite charge, which it made about 2.5 times too large.", "known_error": "In our tests in r²SCAN, a cell about twice as large moved 35 shifts at 16 charged defects by a mean 0.02 eV (1.5% of their mean size) and at most 0.08, and 12 shifts at 6 neutral ones by a mean 0.04 eV (6%) and at most 0.15, at a deep defect in silicon. A cutoff of 600 eV with harder PAW files for the light elements moved 20 shifts by a mean 0.01 eV (0.7%). Like atoms' core levels in the perfect cells differ by up to 0.04 eV, and mostly by under 0.01, so a shift of under 0.1 eV means little. Searching 61 defects again, with three times the random moves, found a lower state at 7 of their 183 stable charges (4%).", "lines": [{"line": "F 1s", "atom": "F1", "which": "the defect's own F", "neighbours_in_r²SCAN": "3 La at 2.47 to 2.50 Å and 3 O at 2.81 to 3.07 Å", "Bader_charge_in_r²SCAN_e": -0.83, "against": "the line of F_O(+1) in the same crystal", "shift_eV": {"r²SCAN": -0.85, "HSE06": -0.85, "PBEsol": -0.76}, "agreement_between_methods": "The three methods agree on the sign. They span 0.09 eV, or 11% of their mean size.", "parts_in_r²SCAN_eV": {"initial_state": -0.97, "screening": 0.12}, "alignment_and_images_included_in_r²SCAN_eV": -0.54, "reference_sites_in_r²SCAN": [{"neighbours": "6 La at 2.81 to 2.82 Å and 6 O at 3.08 Å", "Bader_charge_e": -0.86}]}, {"line": "O 1s", "atom": "O5", "which": "the O whose bonds the defect changes most, or one of several such, which is on or near a site of its own, 2.5 Å from the nearest part of the defect", "neighbours_in_r²SCAN": "3 La at 2.28 to 2.32 Å", "Bader_charge_in_r²SCAN_e": -1.33, "against": "the line of O on the same kind of site in the perfect crystal", "shift_eV": {"r²SCAN": -0.59, "HSE06": -0.64, "PBEsol": -0.6}, "shift_from_the_mean_line_of_all_its_sites_eV": {"r²SCAN": -0.46, "HSE06": -0.51, "PBEsol": -0.47}, "agreement_between_methods": "The three methods agree on the sign. They span 0.05 eV, or 8% of their mean size.", "parts_in_r²SCAN_eV": {"initial_state": -0.56, "screening": -0.03}, "alignment_and_images_included_in_r²SCAN_eV": -0.4, "reference_sites_in_r²SCAN": [{"share": 0.33, "neighbours": "6 La at 2.73 Å", "Bader_charge_e": -1.44, "shift_from_the_mean_eV": -0.26}, {"is_this_atom's": true, "share": 0.67, "neighbours": "4 La at 2.37 to 2.45 Å", "Bader_charge_e": -1.36, "shift_from_the_mean_eV": 0.13}]}], "structure_in_r²SCAN": {"shape": "One F lies on a 4-fold site of O, with 3 La at 2.47 to 2.50 Å and 3 O at 2.81 to 3.07 Å. A 7-fold site of La is empty, 2.32 Å from the F. Of the host's other atoms, these have drawn together: La–O from 3.68 to 2.67 Å. The site of O that holds F is of kind 2 of 2, which has 4 La at 2.37 to 2.45 Å in the perfect crystal.", "largest_force_eV_per_Å": 0.04, "triplet_above_the_closed_shell_at_this_structure_and_k_point_eV": 4.31, "nearest_and_most_shifted_atoms": {"columns": "atom, x, y and z (Å from the defect's middle), Bader charge (e), and initial-state shift (eV; F 1s, La 3d and O 1s) from its own site in the perfect crystal, or for one of the defect's own atoms from its reference", "rows": ["F1 0.001 -1.100 -0.361 -0.83 -0.97", "La2 2.025 -2.288 0.393 +2.11 -0.10", "La3 -2.024 -2.288 0.393 +2.11 -0.10", "La4 0.001 -1.196 -2.864 +2.10 -0.02", "O5 2.086 2.316 -0.400 -1.33 -0.56", "O6 -2.089 2.319 -0.400 -1.33 -0.56", "O7 1.925 -2.266 -2.049 -1.37 -0.15", "O8 -1.924 -2.267 -2.048 -1.37 -0.15", "O9 -2.205 -0.258 1.942 -1.42 -0.46", "O10 2.207 -0.259 1.942 -1.42 -0.46", "O11 0.001 -3.319 1.765 -1.44 -0.11", "O12 0.000 3.724 1.967 -1.42 -0.49", "O13 0.000 1.113 -2.988 -1.37 -0.48", "O14 0.000 1.155 3.928 -1.37 -0.17", "La15 0.000 -1.120 3.282 +2.10 -0.07", "La16 -1.950 2.284 3.291 +2.09 +0.00", "La17 3.912 -1.173 3.392 +2.07 -0.46", "La18 -3.913 -1.173 3.391 +2.07 -0.46"]}, "references": {"F_O(+1)": "One F lies on a 6-fold site of O, with 6 La at 2.81 to 2.82 Å and 6 O at 3.08 Å. The site of O that holds F is of kind 1 of 2, which has 6 La at 2.73 Å in the perfect crystal."}, "primitive_cell_Å": ["3.9352 0.0000 0.0000", "-1.9676 3.4080 0.0000", "0.0000 0.0000 6.1270"], "supercell_matrix": [[2, 4, 0], [2, -2, 0], [-1, -2, -2]], "nearest_image_Å": 13.6}, "run_times": ["r²SCAN relaxation in VASP, with core levels and a triplet's single point, 2 runs (119 to 120 atoms): 2,388 to 2,659 s each on 16 vCPUs (AMD EPYC, Intel Xeon).", "r²SCAN relaxation of the perfect cell in VASP, with core levels (120 atoms): 1,021 s on 16 vCPUs (AMD EPYC).", "r²SCAN single point in VASP, and its Bader charges in critic2, 3 runs (119 to 120 atoms): 481 to 1,500 s each on 16 vCPUs (AMD EPYC).", "r²SCAN single points without a core hole and with each, in VASP, from a semilocal warm-up, 3 runs (119 to 120 atoms): 2,306 to 2,840 s each on 16 vCPUs (AMD EPYC).", "HSE06 single point without a core hole, in VASP, from a semilocal warm-up, 3 runs (119 to 120 atoms): 1,098 to 1,967 s each on 16 vCPUs (AMD EPYC, Intel Xeon).", "HSE06 single point with a core hole, in VASP, from a semilocal warm-up, 5 runs (119 to 120 atoms): 1,027 to 1,945 s each on 16 vCPUs (AMD EPYC, Intel Xeon).", "PBEsol single points without a core hole and with each, in VASP, from a semilocal warm-up, 3 runs (119 to 120 atoms): 485 to 1,007 s each on 16 vCPUs (AMD EPYC).", "PBEsol single point without a core hole, in VASP, from a semilocal warm-up (120 atoms): 292 s on 16 vCPUs (AMD EPYC)."]}